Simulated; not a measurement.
{"material": "amorphous SiO₂/largely crystalline HfO₂ with an oxide layer of 50% Mo and 50% Pr", "family": "dipole layers between amorphous silica and largely crystalline hafnia", "design": {"dopant": "Pr", "codopant": "Mo", "share": 50}, "added_cations_1e14_per_cm2": {"Mo": 3.63, "Pr": 3.63}, "method": "Learned potentials made this structure. NEP89 quenched the two films, and PET-MAD relaxed them, and then, with every mass set to 25 u, melted the middle of the stack at 5000 K, held it at 3200 K for 4.5 ps, cooled it to 1400 K in 9 ps and then to 100 K, and relaxed it. r²SCAN in our DFT code at 500 eV (PAW, Γ point, dipole correction) then relaxed it for up to 12 steps, towards 0.12 eV/Å. Atoms tagged 0 stayed where the potentials put them, and those tagged 2 moved as one body. The undoped stacks' and crystalline oxides' values were calculated beforehand in our DFT code, with the same PAW files. A threshold shift is the vacuum step of a blank, which is the same stack with a layer of HfO₂, less this stack's. The learned potential is poor for open 4f shells, so it melted La in place of Pr, and only the DFT relaxation tells the two apart. There Pr is trivalent, with its 4f electrons held in the core, so their levels are left out of the gap.", "check_against_measurements": "This method missed its check: for six elements, differences between mean shifts were 0.32 V off, where 0.25 was allowed and predicting no change gives 0.44. That supports a large change's direction, and not its size. The other quantities are unchecked. No measured shift was compared for Mo. No measured shift was compared for Pr.", "limits": "There is no silicon channel, gate metal or fixed charge, and the layer was put at the interface by hand. The potentials have no explicit long-range electrostatics. PET-MAD's energies favour large dipoles more than r²SCAN's do, so it probably exaggerates differences between layers. The slab's free faces can set its gap. The melt's height is fixed by an assumed volume for each oxide, which the added thickness mostly repeats.", "note": "This is one small glass. Its step scatters from glass to glass by 0.6 to 1.2 V, depending on the layer, so only the mean of many is a prediction. A state's shares are as our DFT code divides it among the atoms, and another division would give other shares.", "caution": "Some of these results are doubtful; see the notes after them.", "zero_of_the_shifts": "The blank only adds HfO₂ to HfO₂, which should shift nothing, yet its vacuum step lies 0.26 ± 0.05 V from that of the stack with no layer, for an unknown cause. So the zero of these shifts is unsure by about that much, and those from the blank were mostly more negative than the measured ones.", "threshold_shift_of_all_cells_V": {"mean": -0.447, "standard_error": 0.077, "cells": 127, "mean_from_the_stack_with_no_layer": -0.185}, "r2SCAN": {"vacuum_step_hafnia_less_silica_eV": -1.24, "slab_gap_eV": 2.792, "highest_filled_state_shares": {"O": 0.96, "Si": 0.0, "Hf": 0.04, "Mo": 0.0, "Pr": 0.0}, "lowest_empty_state_shares": {"O": 0.37, "Si": 0.0, "Hf": 0.04, "Mo": 0.57, "Pr": 0.02}, "threshold_shift_V": 0.234, "largest_force_left_eV_per_angstrom": 0.307, "dopants": {"Mo": {"effective_coordination_number": 4.01, "oxygen_bond_angstrom": 1.786, "share_of_its_oxygens_on_Si": 0.11, "share_of_its_oxygens_on_Hf": 0.44}, "Pr": {"effective_coordination_number": 5.42, "oxygen_bond_angstrom": 2.388, "share_of_its_oxygens_on_Si": 0.32, "share_of_its_oxygens_on_Hf": 0.55}}, "Si_O_Si_bridges": 44, "oxygens_on_one_Si": 8, "O_O_bonds": 0}, "structure_from_the_learned_potentials": {"cell_angstrom": [10.5, 10.5, 30.0], "elements": "O Si O Si O O O O O O Si O Si O O O O Si O Si O O O Si O O Si O O O O Si Si Si O O Si O Si O O O O O O O Si Si Si O Si O Si Si O Si O O O O Si O Si Si O O O O O O Si O O Hf O O Hf Hf Hf Hf O Hf O O Hf O Hf Hf Hf Hf O Hf O O O Hf O O Hf Hf O O O O O O O O O O O Hf Hf O O O O O Hf O Hf Hf O Hf Hf O O O Hf O O O O O O O Hf O O O O O O O O O O Mo Mo Mo O O Pr O O Mo Pr O Pr O O O Pr O O O O O O O", "tags": "01110011101001001010010001100110000011100011000111010000011110111111101121121222211212222111122112211222212212121121222121121112222112111112121111111111111111111111111111", "positions_angstrom": [[3.092, 1.121, 7.531], [0.687, 9.401, 10.398], [5.506, 5.877, 9.29], [6.246, 8.524, 10.96], [2.183, 6.984, 5.74], [3.866, 6.94, 7.78], [1.89, 2.187, 9.561], [10.178, 8.456, 9.557], [3.091, 0.725, 11.454], [9.058, 6.115, 8.449], [3.282, 9.606, 11.695], [5.565, 9.463, 7.372], [1.804, 0.98, 8.496], [0.155, 6.29, 10.614], [3.583, 2.873, 5.717], [0.832, 9.074, 6.378], [8.681, 1.927, 10.701], [8.568, 6.41, 6.938], [1.696, 10.114, 9.342], [7.041, 9.083, 7.934], [3.903, 4.361, 8.014], [0.577, 4.58, 12.49], [1.005, 6.893, 8.051], [4.42, 4.039, 6.5], [9.868, 6.897, 6.049], [6.649, 6.935, 11.222], [9.33, 1.638, 14.93], [9.535, 0.22, 5.37], [8.294, 2.97, 7.999], [0.743, 1.986, 11.876], [6.815, 9.276, 12.251], [8.001, 0.454, 5.903], [0.483, 0.132, 6.105], [3.167, 1.306, 5.926], [6.786, 10.088, 5.165], [8.024, 4.979, 6.316], [3.51, 4.918, 11.58], [8.676, 5.21, 12.257], [9.989, 5.014, 11.348], [7.524, 7.674, 7.18], [7.779, 2.079, 5.724], [0.487, 0.898, 7.552], [6.898, 8.956, 9.534], [5.04, 0.92, 20.212], [7.997, 10.326, 7.432], [5.934, 3.531, 6.706], [3.774, 6.914, 6.136], [8.45, 3.241, 9.672], [2.195, 2.075, 11.153], [2.08, 4.221, 14.488], [7.532, 3.424, 6.648], [2.866, 5.893, 12.708], [3.947, 5.738, 8.887], [5.308, 9.598, 5.775], [4.627, 8.132, 5.424], [0.841, 7.464, 6.527], [4.285, 0.281, 5.358], [7.226, 4.201, 10.193], [7.387, 9.797, 19.198], [10.13, 10.297, 11.229], [9.777, 1.276, 11.76], [4.343, 5.45, 5.672], [10.327, 6.888, 9.165], [6.258, 5.444, 10.645], [9.828, 4.012, 10.07], [5.121, 4.893, 11.678], [3.001, 3.378, 11.641], [3.02, 5.62, 10.179], [9.281, 1.201, 13.345], [1.712, 0.873, 5.293], [1.562, 5.412, 13.544], [9.616, 0.555, 16.109], [3.714, 3.052, 22.828], [8.828, 9.936, 20.638], [7.679, 1.292, 21.139], [8.914, 8.299, 24.783], [1.03, 8.487, 19.368], [10.211, 3.048, 24.411], [2.3, 8.3, 23.31], [4.963, 3.048, 24.413], [6.435, 10.048, 23.021], [4.992, 3.473, 17.629], [4.577, 8.863, 11.007], [8.964, 6.547, 22.825], [6.537, 1.13, 18.967], [8.914, 1.301, 24.783], [10.211, 6.547, 24.411], [10.212, 10.047, 24.412], [7.548, 1.298, 23.307], [3.377, 6.656, 20.558], [10.087, 8.372, 20.812], [8.775, 2.958, 20.557], [3.233, 4.388, 16.999], [8.963, 10.047, 22.826], [3.665, 8.301, 24.786], [1.832, 3.038, 20.089], [3.023, 6.752, 15.652], [3.665, 4.805, 24.787], [2.299, 4.801, 23.311], [3.578, 10.164, 20.616], [2.396, 1.453, 21.164], [0.855, 4.798, 24.833], [3.665, 1.301, 24.786], [8.915, 4.8, 24.784], [1.186, 6.55, 23.022], [6.339, 3.186, 19.228], [8.965, 3.048, 22.825], [6.108, 8.297, 24.831], [1.162, 2.444, 18.127], [6.436, 3.048, 23.022], [10.34, 2.87, 15.238], [4.962, 10.047, 24.412], [1.742, 3.295, 16.153], [7.538, 8.398, 21.286], [6.107, 1.298, 24.834], [2.307, 9.996, 19.122], [1.186, 3.048, 23.024], [1.186, 10.05, 23.023], [7.549, 4.798, 23.308], [6.173, 7.664, 17.704], [2.298, 1.3, 23.311], [6.493, 7.636, 19.756], [1.118, 7.701, 17.417], [7.548, 8.299, 23.308], [10.157, 1.11, 18.194], [2.684, 4.735, 21.137], [6.111, 2.569, 13.031], [3.714, 10.05, 22.828], [4.962, 6.548, 24.411], [6.435, 6.548, 23.021], [3.714, 6.551, 22.827], [7.872, 4.648, 21.201], [8.329, 6.663, 19.363], [0.857, 8.299, 24.835], [10.167, 1.158, 20.25], [3.291, 6.619, 18.529], [9.649, 6.23, 20.691], [5.304, 6.014, 20.307], [8.5, 2.092, 18.58], [0.857, 1.298, 24.835], [5.601, 1.601, 17.288], [6.107, 4.797, 24.833], [8.732, 6.224, 16.394], [10.448, 4.064, 20.398], [1.856, 8.841, 11.422], [5.094, 3.409, 15.435], [1.276, 9.635, 14.959], [6.031, 2.142, 14.654], [6.96, 6.538, 16.551], [2.891, 10.267, 14.99], [2.363, 8.353, 21.172], [1.001, 6.497, 19.878], [5.134, 3.751, 20.981], [7.848, 2.338, 15.181], [0.495, 6.404, 14.265], [2.261, 6.23, 17.067], [9.206, 4.908, 14.412], [4.706, 8.493, 20.25], [9.839, 8.552, 16.068], [0.85, 5.072, 16.798], [3.733, 9.39, 16.164], [2.625, 1.479, 15.532], [5.942, 8.713, 14.192], [5.272, 0.532, 14.676], [7.65, 8.469, 15.635], [10.019, 9.616, 18.466], [3.554, 9.528, 13.336], [3.634, 3.23, 19.208], [6.33, 5.013, 17.256], [6.254, 6.364, 14.948]]}, "structure_after_r2SCAN": {"cell_angstrom": [10.5, 10.5, 30.0], "elements": "O Si O Si O O O O O O Si O Si O O O O Si O Si O O O Si O O Si O O O O Si Si Si O O Si O Si O O O O O O O Si Si Si O Si O Si Si O Si O O O O Si O Si Si O O O O O O Si O O Hf O O Hf Hf Hf Hf O Hf O O Hf O Hf Hf Hf Hf O Hf O O O Hf O O Hf Hf O O O O O O O O O O O Hf Hf O O O O O Hf O Hf Hf O Hf Hf O O O Hf O O O O O O O Hf O O O O O O O O O O Mo Mo Mo O O Pr O O Mo Pr O Pr O O O Pr O O O O O O O", "tags": "01110011101001001010010001100110000011100011000111010000011110111111101121121222211212222111122112211222212212121121222121121112222112111112121111111111111111111111111111", "positions_angstrom": [[3.092, 1.121, 7.531], [0.757, 9.352, 10.248], [5.53, 5.864, 9.25], [6.281, 8.474, 10.92], [2.183, 6.984, 5.74], [3.866, 6.94, 7.78], [1.881, 2.113, 9.626], [10.164, 8.518, 9.4], [3.046, 0.561, 11.494], [9.058, 6.115, 8.449], [3.286, 9.434, 11.584], [5.565, 9.463, 7.372], [1.804, 0.98, 8.496], [-0.116, 6.417, 10.649], [3.583, 2.873, 5.717], [0.832, 9.074, 6.378], [8.802, 1.946, 10.652], [8.568, 6.41, 6.938], [1.803, 10.05, 9.232], [7.041, 9.083, 7.934], [3.903, 4.361, 8.014], [1.071, 4.704, 12.041], [1.005, 6.893, 8.051], [4.42, 4.039, 6.5], [9.868, 6.897, 6.049], [6.688, 6.88, 11.212], [9.319, 1.125, 14.863], [9.535, 0.22, 5.37], [8.294, 2.97, 7.999], [0.796, 2.011, 11.953], [6.822, 9.216, 12.215], [8.001, 0.454, 5.903], [0.483, 0.132, 6.105], [3.167, 1.306, 5.926], [6.786, 10.088, 5.165], [8.024, 4.979, 6.316], [3.651, 4.752, 11.59], [9.007, 4.719, 12.368], [10.167, 4.935, 11.277], [7.524, 7.674, 7.18], [7.779, 2.079, 5.724], [0.487, 0.898, 7.552], [6.953, 8.928, 9.523], [5.169, 0.419, 19.86], [7.997, 10.326, 7.432], [5.934, 3.531, 6.706], [3.774, 6.914, 6.136], [8.574, 3.265, 9.631], [2.249, 1.978, 11.204], [1.677, 3.912, 14.321], [7.532, 3.424, 6.648], [3.2, 5.632, 12.892], [3.947, 5.738, 8.887], [5.308, 9.598, 5.775], [4.627, 8.132, 5.424], [0.841, 7.464, 6.527], [4.285, 0.281, 5.358], [7.393, 4.269, 10.15], [7.468, 9.277, 18.878], [10.302, 10.318, 11.104], [9.869, 1.244, 11.692], [4.343, 5.45, 5.672], [10.285, 6.923, 9.142], [6.321, 5.406, 10.573], [9.991, 4.01, 9.932], [5.262, 4.734, 11.59], [3.208, 3.188, 11.638], [3.111, 5.556, 10.247], [9.345, 0.988, 13.234], [1.712, 0.873, 5.293], [1.708, 5.287, 13.443], [9.53, -0.129, 15.851], [3.875, 2.547, 22.504], [8.967, 9.426, 20.279], [7.823, 0.784, 20.797], [9.075, 7.793, 24.459], [1.147, 7.997, 19.114], [10.372, 2.542, 24.087], [2.461, 7.795, 22.986], [5.124, 2.543, 24.088], [6.596, 9.543, 22.697], [5.121, 3.037, 17.356], [4.606, 8.763, 10.882], [9.124, 6.042, 22.501], [6.659, 0.628, 18.616], [9.075, 0.795, 24.459], [10.372, 6.042, 24.087], [10.373, 9.542, 24.088], [7.709, 0.793, 22.983], [3.562, 6.178, 20.284], [10.227, 7.846, 20.557], [8.905, 2.454, 20.212], [3.309, 4.005, 16.771], [9.124, 9.541, 22.502], [3.826, 7.796, 24.462], [1.956, 2.544, 19.836], [2.916, 6.304, 15.437], [3.826, 4.299, 24.463], [2.46, 4.296, 22.987], [3.72, 9.67, 20.296], [2.554, 0.934, 20.856], [1.016, 4.293, 24.509], [3.826, 0.796, 24.461], [9.075, 4.294, 24.46], [1.347, 6.045, 22.698], [6.501, 2.682, 18.898], [9.126, 2.543, 22.5], [6.269, 7.792, 24.507], [1.334, 1.967, 17.897], [6.597, 2.542, 22.698], [10.408, 2.195, 15.425], [5.123, 9.542, 24.088], [1.85, 2.868, 16.035], [7.695, 7.912, 20.961], [6.268, 0.792, 24.51], [2.448, 9.486, 18.805], [1.346, 2.543, 22.7], [1.347, 9.545, 22.699], [7.71, 4.293, 22.983], [6.186, 7.194, 17.431], [2.459, 0.794, 22.987], [6.638, 7.16, 19.44], [1.065, 7.275, 17.141], [7.709, 7.793, 22.984], [10.3, 0.627, 17.877], [2.84, 4.249, 20.83], [6.285, 2.186, 12.833], [3.875, 9.544, 22.503], [5.123, 6.042, 24.087], [6.596, 6.042, 22.696], [3.875, 6.046, 22.503], [7.992, 4.145, 20.887], [8.452, 6.177, 19.043], [1.017, 7.793, 24.511], [10.315, 0.784, 19.937], [3.366, 6.318, 18.252], [9.766, 5.72, 20.37], [5.438, 5.492, 19.946], [8.635, 1.565, 18.229], [1.017, 0.792, 24.511], [5.691, 1.167, 16.96], [6.268, 4.292, 24.509], [8.739, 5.774, 15.95], [10.572, 3.593, 20.1], [1.881, 8.662, 11.235], [5.101, 3.018, 15.144], [1.422, 9.317, 14.972], [6.088, 1.749, 14.442], [6.943, 6.144, 16.199], [3.045, 9.918, 14.89], [2.488, 7.852, 20.857], [1.103, 5.982, 19.495], [5.287, 3.263, 20.675], [7.873, 1.872, 15.106], [0.563, 6.25, 14.108], [2.242, 5.821, 16.911], [9.646, 4.294, 14.481], [4.858, 7.971, 20.047], [9.936, 7.958, 15.582], [0.857, 4.602, 16.704], [3.954, 8.974, 15.971], [2.81, 1.147, 15.394], [5.897, 8.342, 14.041], [5.239, 0.174, 14.4], [7.634, 7.993, 15.395], [10.104, 9.201, 18.36], [3.52, 9.166, 13.204], [3.774, 2.755, 18.924], [6.443, 4.561, 16.922], [5.99, 6.047, 14.742]]}, "notes_on_the_results": {"known_limit": "Where our DFT code holds a lanthanide's 4f shell in the core, it uses pslibrary's PAW files with an added f projector. That projector was set by agreement with VASP, so a repeat in VASP isn't wholly independent. "}, "run_times": ["melt and quench of 2 cells with the learned potential PET-MAD, 64 runs (170 atoms): 4,188 to 8,327 s each on 4 vCPUs (AMD EPYC).", "r²SCAN relaxation in our DFT code, 128 runs (170 atoms): 178 to 1,289 s each on 16 vCPUs (AMD EPYC, Intel Xeon).", "HSE06 single point in our DFT code, 4 runs (170 atoms): 519 to 1,327 s each on 16 vCPUs (AMD EPYC, Intel Xeon)."]}